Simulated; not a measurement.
{"material": "Ba₀.₅Pb₀.₅Hf₀.₇₅Sn₀.₂₅O₃/Sr₀.₅Ca₀.₅ZrO₃ on Ba₀.₅Pb₀.₅Hf₀.₇₅Sn₀.₂₅O₃(001)", "family": "junctions of perovskite oxides", "design": {"substrate": "Ba0.5Pb0.5Hf0.75Sn0.25O3", "face": "001", "first": "Ba0.5Pb0.5Hf0.75Sn0.25O3", "second": "Sr0.5Ca0.5ZrO3"}, "junction": "Ba₀.₅Pb₀.₅Hf₀.₇₅Sn₀.₂₅O₃/Sr₀.₅Ca₀.₅ZrO₃ on Ba₀.₅Pb₀.₅Hf₀.₇₅Sn₀.₂₅O₃(001)", "structure": "perovskite", "substrate": "Ba₀.₅Pb₀.₅Hf₀.₇₅Sn₀.₂₅O₃", "face": "(001)", "method": {"program": "dft", "version": "0.2.0 for most permittivities and relaxations of superlattices", "settings": "PAW at 520 eV. Each layer is relaxed in r²SCAN as a strained bulk crystal. Its band edges are those of a dielectric-dependent hybrid, which is PBE0 with its share of exact exchange set once to the inverse of the layer's electronic permittivity in r²SCAN. r²SCAN adds the shifts from a finer k-mesh and from spin–orbit coupling. The potentials at the atoms of an r²SCAN superlattice line up the two layers, whose middles are held while the interfaces relax, and the barriers are the mean of its two interfaces'."}, "check_against_measurements": {"summary": "The barrier for holes was compared with five measured junctions (Schafranek et al., 2011; Treske et al., 2015; Baniecki et al., 2017; Kim et al., 2019; Hoffmann et al., 2026), which are too few for a verdict. Two of the five are photoemission values that their authors think 0.3 and 0.4 eV too small, and two more junctions were left out since laboratories disagree. Its mean error was 0.58 eV in a value, more than the measured values' mean size of 0.34 eV, and 0.43 eV in a change between two junctions, which beats predicting no change (0.73 eV) only through one of the five. Two barriers calculated as 1.1 eV were measured as 0.16 and 0.30 eV, and one calculated as −0.54 eV as 0.15 eV. HSE06, which hadn't been chosen beforehand, did better on the same five, with 0.37 eV in a value and 0.16 eV in a change. The barrier for electrons did worse than predicting no change, with a mean error of 1.2 eV on six junctions, whose values were derived from valence offsets and gaps, or from tunnelling fits that their authors call underestimates (Kim et al., 2017 and 2019; Cho et al., 2021). Alloys and the gaps are unchecked.", "properties": {"barrier for holes": {"bar": "missed, with too few cases, an error in a change of 0.43 eV, against a bar of 0.35 and 0.73 for predicting no change, and an error in a value of 0.58 eV, against a bar of 0.17", "least_change_taken_as_resolved": "0.75 eV"}}, "failed": {"barrier for electrons": "an error in a change of 0.83 eV, against a bar of 0.13 and 0.27 for predicting no change"}}, "warnings": "An alloy is one small ordered cell, the interfaces are undoped, and the atoms don't vibrate. Whether a layer could be grown, or would relax its strain, separate or take another structure, is untested. Each bulk layer keeps a centre of inversion, so a ferroelectric is calculated unpolarised. The superlattice's free planes can polarise. In five junctions with a titanate, barring their moves in the plane changed the r²SCAN line-up by up to 0.05 eV. Relaxed in the DFT code's r²SCAN, eleven alloys' lattice constants lay from 0.1% below to 0.8% above the interpolated ones, so an alloy's strains can be out by that much. Two B cations in equal amounts are in rock-salt order, whose gap may be far from a random alloy's. The layers share an AO plane at one interface and a BO₂ plane at the other, and the barriers are the mean of the two. Those planes leave no charge even where the cations' valences differ, so any electron gas is left out.", "definitions": "The barrier for electrons is the second layer's conduction edge less the first's, and that for holes is the first's valence edge less the second's. Of the four methods, the last is the result, and the only one that the check against measurements speaks of. The substrate only sets the lattice in the plane. Strain is positive under tension, against a lattice that in an alloy is interpolated linearly between calculated ones.", "barriers_from_the_first_layer_into_the_second_eV": {"r²SCAN": {"electrons": -0.119, "holes": 0.251}, "HSE06": {"electrons": -0.016, "holes": 0.497}, "dielectric-dependent hybrid": {"electrons": 0.083, "holes": 0.651}, "that hybrid with spin–orbit coupling": {"electrons": 0.765, "holes": 0.646}}, "calculated_alignment": "straddling (type I)", "layers": [{"material": "Ba₀.₅Pb₀.₅Hf₀.₇₅Sn₀.₂₅O₃", "is_an_ordered_model_of_an_alloy": true, "strains_along_the_cell_vectors_in_the_plane_percent": [0.0, 0.0], "principal_strains_in_the_plane_percent": [0.0, 0.0], "strain_along_the_growth_percent": 0.53, "mean_bonds_A": {"Hf–O": 2.084, "Sn–O": 2.07}, "mean_B_O_B_angles_degrees": {"in the plane": 171.0, "across the plane": 167.3}, "electronic_permittivity_r2scan": 4.89, "share_of_exact_exchange": 0.204, "orbitals_of_the_edges_r2scan": {"valence": {"O 2p": 0.776, "Pb 6s": 0.21, "Pb 6p": 0.007}, "conduction": {"O 2s": 0.168, "O 2p": 0.116, "Hf 6s": 0.012, "Hf 5d": 0.142, "Sn 5s": 0.112, "Ba 5p": 0.012, "Pb 6p": 0.436}}, "gap_eV": {"r²SCAN": 4.157, "HSE06": 4.857, "dielectric-dependent hybrid": 5.211, "that hybrid with spin–orbit coupling": 4.521}, "structure_before_relaxing_A": {"symbols": ["O", "O", "O", "O", "O", "O", "O", "O", "O", "O", "O", "O", "Hf", "Hf", "Hf", "Sn", "Ba", "Pb", "Ba", "Pb"], "cell": [[5.846, 0.0, 0.0], [0.0, 5.846, 0.0], [0.0, 0.0, 8.267]], "positions": [[1.31535, 1.60765, -0.206687], [4.23835, 1.31535, 0.206687], [1.60765, 4.53065, -0.206687], [4.53065, 4.23835, 0.206687], [0.292283, 0.0, 2.06675], [2.630717, 2.923, 2.06675], [1.31535, 1.60765, 4.340187], [4.23835, 1.31535, 3.926813], [1.60765, 4.53065, 4.340187], [4.53065, 4.23835, 3.926813], [-0.292283, 0.0, 6.20025], [3.215283, 2.923, 6.20025], [0.0, 0.0, 0.0], [2.923, 2.923, 0.0], [0.0, 0.0, 4.1335], [2.923, 2.923, 4.1335], [2.923, 0.0, 2.06675], [0.0, 2.923, 2.06675], [2.923, 0.0, 6.20025], [0.0, 2.923, 6.20025]]}, "structure_after_relaxing_A": {"symbols": ["O", "O", "O", "O", "O", "O", "O", "O", "O", "O", "O", "O", "Hf", "Hf", "Hf", "Sn", "Ba", "Pb", "Ba", "Pb"], "cell": [[5.846, 0.0, 0.0], [0.0, 5.846, 0.0], [0.009894, -0.01018, 8.311166]], "positions": [[1.313109, 1.611719, 8.169807], [4.218954, 1.297372, 0.005828], [1.636941, 4.538448, 8.305339], [4.542786, 4.224101, 0.14136], [0.10602, 0.192617, 2.076939], [2.705447, 2.822545, 2.083521], [1.491626, 1.441047, 4.286376], [4.395186, 1.472649, 4.148945], [1.460709, 4.363171, 4.162221], [4.364268, 4.394773, 4.02479], [5.749875, -0.202797, 6.234227], [3.150448, 3.013275, 6.227646], [0.0, -0.0, -0.0], [2.923, 2.923, -0.0], [0.004947, -0.00509, 4.155583], [2.927947, 2.91791, 4.155583], [2.951449, -0.031976, 2.097752], [0.170297, 2.758673, 2.083809], [2.904446, 0.021795, 6.213415], [-0.160402, 3.077147, 6.227357]]}}, {"material": "Sr₀.₅Ca₀.₅ZrO₃", "is_an_ordered_model_of_an_alloy": true, "strains_along_the_cell_vectors_in_the_plane_percent": [1.81, 1.81], "principal_strains_in_the_plane_percent": [1.81, 1.81], "strain_along_the_growth_percent": -0.95, "mean_bonds_A": {"Zr–O": 2.116}, "mean_B_O_B_angles_degrees": {"in the plane": 152.5, "across the plane": 148.4}, "electronic_permittivity_r2scan": 4.26, "share_of_exact_exchange": 0.235, "orbitals_of_the_edges_r2scan": {"valence": {"O 2p": 0.99, "Zr 4p": 0.009}, "conduction": {"O 2p": 0.026, "Zr 4d": 0.973}}, "gap_eV": {"r²SCAN": 4.29, "HSE06": 5.338, "dielectric-dependent hybrid": 5.945, "that hybrid with spin–orbit coupling": 5.932}, "structure_before_relaxing_A": {"symbols": ["O", "O", "O", "O", "O", "O", "O", "O", "O", "O", "O", "O", "Zr", "Zr", "Zr", "Zr", "Sr", "Ca", "Sr", "Ca"], "cell": [[5.846, 0.0, 0.0], [0.0, 5.846, 0.0], [0.0, 0.0, 8.033016]], "positions": [[1.31535, 1.60765, -0.200836], [4.23835, 1.31535, 0.200836], [1.60765, 4.53065, -0.200836], [4.53065, 4.23835, 0.200836], [0.292285, 0.0, 2.008254], [2.630715, 2.923, 2.008254], [1.31535, 1.60765, 4.217344], [4.23835, 1.31535, 3.815673], [1.60765, 4.53065, 4.217344], [4.53065, 4.23835, 3.815673], [-0.292285, 0.0, 6.024762], [3.215285, 2.923, 6.024762], [0.0, 0.0, 0.0], [2.923, 2.923, 0.0], [0.0, 0.0, 4.016508], [2.923, 2.923, 4.016508], [2.923, 0.0, 2.008254], [0.0, 2.923, 2.008254], [2.923, 0.0, 6.024762], [0.0, 2.923, 6.024762]]}, "structure_after_relaxing_A": {"symbols": ["O", "O", "O", "O", "O", "O", "O", "O", "O", "O", "O", "O", "Zr", "Zr", "Zr", "Zr", "Sr", "Ca", "Sr", "Ca"], "cell": [[5.846, 0.0, 0.0], [0.0, 5.846, 0.0], [0.0, 0.0, 8.042543]], "positions": [[1.21379, 1.712267, 7.605642], [4.151433, 1.227863, 0.308643], [1.694567, 4.618137, 7.7339], [4.63221, 4.133733, 0.436901], [0.476222, 0.2798, 2.010636], [2.341506, 2.98878, 2.010636], [1.21379, 1.712267, 4.458173], [4.151433, 1.227863, 3.712629], [1.694567, 4.618137, 4.329914], [4.63221, 4.133733, 3.58437], [5.369778, -0.2798, 6.031907], [3.504494, 2.85722, 6.031907], [0.0, 0.0, -0.0], [2.923, 2.923, -0.0], [0.0, 0.0, 4.021271], [2.923, 2.923, 4.021271], [2.95673, -0.204445, 2.010636], [-0.043497, 2.698613, 2.010636], [2.88927, 0.204445, 6.031907], [0.043497, 3.147387, 6.031907]]}}], "superlattice": {"thicknesses_A": {"Ba₀.₅Pb₀.₅Hf₀.₇₅Sn₀.₂₅O₃": 22.9, "Sr₀.₅Ca₀.₅ZrO₃": 26.1}, "atoms_held": [1, 3, 6, 8, 11, 14, 17, 20, 23, 26, 29, 31, 34, 36, 39, 42, 45, 48, 51, 53, 56, 59, 63, 66, 70, 73, 76, 79, 82, 85, 89, 92, 95, 98, 102, 105, 108, 111, 115, 118], "structure_before_relaxing_A": {"symbols": ["O", "O", "O", "O", "O", "O", "O", "O", "O", "O", "O", "O", "O", "O", "O", "O", "O", "O", "O", "O", "O", "O", "O", "O", "O", "O", "O", "O", "O", "O", "O", "O", "O", "Hf", "Hf", "Hf", "Hf", "Hf", "Hf", "Hf", "Hf", "Sn", "Sn", "Sn", "Ba", "Ba", "Ba", "Pb", "Pb", "Pb", "Ba", "Ba", "Pb", "Pb", "Pb", "O", "O", "O", "O", "O", "O", "O", "O", "O", "O", "O", "O", "O", "O", "O", "O", "O", "O", "O", "O", "O", "O", "O", "O", "O", "O", "O", "O", "O", "O", "O", "O", "O", "O", "O", "O", "O", "O", "O", "Zr", "Zr", "Zr", "Zr", "Zr", "Zr", "Zr", "Zr", "Zr", "Zr", "Zr", "Zr", "Zr", "Sr", "Sr", "Sr", "Ca", "Ca", "Ca", "Sr", "Sr", "Sr", "Sr", "Ca", "Ca", "Ca"], "cell": [[5.846, 0.0, 0.0], [0.0, 5.846, 0.0], [0.027208, -0.027995, 48.993971]], "positions": [[1.330423, 1.593904, 48.852612], [1.313109, 1.611719, 8.169807], [1.323003, 1.601539, 16.480973], [4.228848, 1.287192, 8.316994], [4.238742, 1.277012, 16.62816], [1.654255, 4.520633, 48.988144], [1.636941, 4.538448, 8.305339], [1.646835, 4.528268, 16.616505], [4.55268, 4.213921, 8.452526], [4.562574, 4.203741, 16.763692], [0.10602, 0.192617, 2.076939], [0.115914, 0.182437, 10.388105], [0.125808, 0.172257, 18.699271], [2.705447, 2.822545, 2.083521], [2.715341, 2.812365, 10.394687], [2.725235, 2.802185, 18.705853], [1.491626, 1.441047, 4.286376], [1.50152, 1.430867, 12.597542], [1.511414, 1.420687, 20.908708], [4.395186, 1.472649, 4.148945], [4.40508, 1.462469, 12.460111], [4.414974, 1.452289, 20.771277], [1.460709, 4.363171, 4.162221], [1.470603, 4.352991, 12.473387], [1.480497, 4.342811, 20.784553], [4.364268, 4.394773, 4.02479], [4.374162, 4.384593, 12.335956], [4.384056, 4.374413, 20.647122], [5.749875, 5.643203, 6.234227], [5.759769, 5.633023, 14.545393], [3.150448, 3.013275, 6.227646], [3.160342, 3.003095, 14.538812], [3.170236, 2.992915, 22.849978], [-0.0, 0.0, -0.0], [0.009894, 5.83582, 8.311166], [0.019788, 5.82564, 16.622332], [2.932894, 2.91282, 8.311166], [2.942788, 2.90264, 16.622332], [0.004947, 5.84091, 4.155583], [0.014841, 5.83073, 12.466749], [0.024735, 5.82055, 20.777915], [2.927947, 2.91791, 4.155583], [2.937841, 2.90773, 12.466749], [2.947735, 2.89755, 20.777915], [2.951449, 5.814024, 2.097752], [2.961343, 5.803844, 10.408918], [2.971237, 5.793664, 18.720084], [0.170297, 2.758673, 2.083809], [0.180191, 2.748493, 10.394975], [0.190085, 2.738313, 18.706141], [2.904446, 0.021795, 6.213415], [2.91434, 0.011615, 14.524581], [5.685598, 3.077147, 6.227357], [5.695492, 3.066967, 14.538523], [5.705386, 3.056787, 22.849689], [1.240998, 1.684272, 24.429441], [1.240998, 1.684272, 32.471984], [1.240998, 1.684272, 40.514527], [4.178642, 1.199868, 25.174985], [4.178642, 1.199868, 33.217528], [4.178642, 1.199868, 41.260071], [4.151433, 1.227863, 0.308643], [1.721776, 4.590142, 24.557699], [1.721776, 4.590142, 32.600242], [1.721776, 4.590142, 40.642785], [4.659418, 4.105738, 25.303243], [4.659419, 4.105738, 33.345786], [4.659418, 4.105738, 41.388329], [4.63221, 4.133733, 0.436901], [0.50343, 0.251805, 26.876978], [0.50343, 0.251805, 34.919521], [0.50343, 0.251805, 42.962064], [2.368714, 2.960785, 26.876978], [2.368715, 2.960785, 34.919521], [2.368714, 2.960785, 42.962064], [1.240998, 1.684272, 29.324515], [1.240998, 1.684272, 37.367058], [1.240998, 1.684272, 45.409601], [4.178642, 1.199868, 28.578971], [4.178642, 1.199868, 36.621514], [4.178642, 1.199868, 44.664057], [1.721776, 4.590142, 29.196256], [1.721776, 4.590142, 37.238799], [1.721776, 4.590142, 45.281342], [4.659418, 4.105738, 28.450712], [4.659418, 4.105738, 36.493255], [4.659419, 4.105738, 44.535798], [5.396987, 5.538205, 22.855706], [5.396987, 5.538205, 30.898249], [5.396987, 5.538205, 38.940792], [5.396986, 5.538205, 46.983335], [3.531702, 2.829225, 30.898249], [3.531703, 2.829225, 38.940792], [3.531703, 2.829225, 46.983335], [0.027208, 5.818005, 24.866342], [0.027208, 5.818005, 32.908885], [0.027208, 5.818005, 40.951428], [2.950209, 2.895005, 24.866342], [2.950208, 2.895005, 32.908885], [2.950208, 2.895005, 40.951428], [2.923, 2.923, 0.0], [0.027208, 5.818005, 28.887613], [0.027208, 5.818005, 36.930156], [0.027208, 5.818005, 44.972699], [2.950208, 2.895005, 28.887613], [2.950209, 2.895005, 36.930156], [2.950208, 2.895005, 44.972699], [2.983939, 5.61356, 26.876978], [2.983939, 5.61356, 34.919521], [2.983939, 5.61356, 42.962064], [5.829712, 2.670618, 26.876978], [5.829712, 2.670618, 34.919521], [5.829712, 2.670618, 42.962064], [2.916478, 0.17645, 22.855706], [2.916479, 0.17645, 30.898249], [2.916478, 0.17645, 38.940792], [2.916479, 0.17645, 46.983335], [0.070705, 3.119392, 30.898249], [0.070705, 3.119392, 38.940792], [0.070705, 3.119392, 46.983335]]}, "structure_after_relaxing_A": {"symbols": ["O", "O", "O", "O", "O", "O", "O", "O", "O", "O", "O", "O", "O", "O", "O", "O", "O", "O", "O", "O", "O", "O", "O", "O", "O", "O", "O", "O", "O", "O", "O", "O", "O", "Hf", "Hf", "Hf", "Hf", "Hf", "Hf", "Hf", "Hf", "Sn", "Sn", "Sn", "Ba", "Ba", "Ba", "Pb", "Pb", "Pb", "Ba", "Ba", "Pb", "Pb", "Pb", "O", "O", "O", "O", "O", "O", "O", "O", "O", "O", "O", "O", "O", "O", "O", "O", "O", "O", "O", "O", "O", "O", "O", "O", "O", "O", "O", "O", "O", "O", "O", "O", "O", "O", "O", "O", "O", "O", "O", "Zr", "Zr", "Zr", "Zr", "Zr", "Zr", "Zr", "Zr", "Zr", "Zr", "Zr", "Zr", "Zr", "Sr", "Sr", "Sr", "Ca", "Ca", "Ca", "Sr", "Sr", "Sr", "Sr", "Ca", "Ca", "Ca"], "cell": [[5.846, 0.0, 0.0], [0.0, 5.846, 0.0], [0.027208, -0.027995, 48.993971]], "positions": [[1.296978, 1.602686, 48.631849], [1.313109, 1.611719, 8.169807], [1.457565, 1.47828, 16.444329], [4.228848, 1.287192, 8.316994], [4.378864, 1.409416, 16.711987], [1.665182, 4.524543, 48.740774], [1.636941, 4.538448, 8.305339], [1.599299, 4.478067, 16.576258], [4.55268, 4.213921, 8.452526], [4.493471, 4.286442, 16.735397], [0.189752, -0.125429, 2.076704], [0.115914, 0.182437, 10.388105], [0.172836, 0.123195, 18.705119], [2.736172, 2.884175, 2.091422], [2.715341, 2.812365, 10.394687], [2.916823, 2.870028, 18.708394], [1.504536, 1.410203, 4.319835], [1.50152, 1.430867, 12.597542], [1.545967, 1.417416, 21.01303], [4.351764, 1.411903, 4.107262], [4.40508, 1.462469, 12.460111], [4.471466, 1.509036, 20.567646], [1.465366, 4.359238, 4.257489], [1.470603, 4.352991, 12.473387], [1.55601, 4.419146, 20.944128], [4.423192, 4.316071, 3.977494], [4.374162, 4.384593, 12.335956], [4.370168, 4.419661, 20.620024], [5.714863, 5.623169, 6.229192], [5.759769, 5.633023, 14.545393], [3.171294, 3.004682, 6.22302], [3.160342, 3.003095, 14.538812], [3.281596, 2.842572, 22.812757], [-0.014567, 0.055112, -0.027667], [0.009894, 5.83582, 8.311166], [0.029601, 5.814902, 16.62727], [2.932894, 2.91282, 8.311166], [2.879636, 2.913445, 16.621774], [0.022076, 5.900524, 4.156626], [0.014841, 5.83073, 12.466749], [0.030352, 5.761232, 20.771909], [2.899675, 2.906129, 4.153065], [2.937841, 2.90773, 12.466749], [2.948512, 2.913098, 20.788465], [2.929253, 5.831483, 2.112818], [2.961343, 5.803844, 10.408918], [2.925897, 5.802515, 18.705831], [-0.075626, 3.20269, 2.144626], [0.180191, 2.748493, 10.394975], [-0.288903, 2.693967, 18.673743], [2.910893, 0.0191, 6.226864], [2.91434, 0.011615, 14.524581], [5.698415, 3.131218, 6.218375], [5.695492, 3.066967, 14.538523], [5.887314, 2.637058, 22.763959], [1.282317, 1.661568, 24.572169], [1.240998, 1.684272, 32.471984], [1.241196, 1.684797, 40.50654], [4.239523, 1.254105, 25.176053], [4.178642, 1.199868, 33.217528], [4.177311, 1.202988, 41.258698], [4.157741, 1.202251, 0.117108], [1.803791, 4.659899, 24.617314], [1.721776, 4.590142, 32.600242], [1.719107, 4.591945, 40.647621], [4.66194, 4.132398, 25.265837], [4.659419, 4.105738, 33.345786], [4.655836, 4.110838, 41.392323], [4.621949, 4.149466, 0.273633], [0.495486, 0.227207, 26.877818], [0.50343, 0.251805, 34.919521], [0.498883, 0.271036, 42.962282], [2.377996, 2.973342, 26.878373], [2.368715, 2.960785, 34.919521], [2.364159, 2.950018, 42.959585], [1.249665, 1.673465, 29.313866], [1.240998, 1.684272, 37.367058], [1.221284, 1.705464, 45.431474], [4.18848, 1.197999, 28.576108], [4.178642, 1.199868, 36.621514], [4.165336, 1.198205, 44.690677], [1.726085, 4.583623, 29.208078], [1.721776, 4.590142, 37.238799], [1.735913, 4.616286, 45.24141], [4.668027, 4.095845, 28.441907], [4.659418, 4.105738, 36.493255], [4.656047, 4.11383, 44.542221], [5.522964, 5.986763, 22.814138], [5.39446, 5.533428, 30.898457], [5.396987, 5.538205, 38.940792], [5.451764, 5.529829, 46.986925], [3.535351, 2.825777, 30.898122], [3.531703, 2.829225, 38.940792], [3.486959, 2.882223, 46.980101], [0.064999, 5.736771, 24.883962], [0.027208, 5.818005, 32.908885], [0.025866, 5.824067, 40.950186], [2.949108, 2.870005, 24.877834], [2.950208, 2.895005, 32.908885], [2.948331, 2.896333, 40.950131], [2.933233, 2.935982, -0.00666], [0.02919, 5.803116, 28.891982], [0.027208, 5.818005, 36.930156], [0.030695, 5.820638, 44.966593], [2.957954, 2.895562, 28.887024], [2.950209, 2.895005, 36.930156], [2.929413, 2.892847, 44.970931], [2.991501, 5.626575, 26.859322], [2.983939, 5.61356, 34.919521], [2.983741, 5.614273, 42.966509], [5.834196, 2.615934, 26.855673], [5.829712, 2.670618, 34.919521], [5.822121, 2.682765, 42.969384], [2.961465, 0.02552, 22.761594], [2.916706, 0.177727, 30.898044], [2.916478, 0.17645, 38.940792], [2.931684, 0.139953, 46.989079], [0.076061, 3.111844, 30.89152], [0.070705, 3.119392, 38.940792], [0.031566, 3.130995, 47.042401]]}}, "run_times": ["r²SCAN relaxation of a strained layer in the DFT code, 4 runs (20 atoms): 47 to 232 s each on 16 vCPUs (Intel Xeon).", "r²SCAN bands and permittivity of a strained layer in the DFT code, 2 runs (20 atoms): 96 to 125 s each on 16 vCPUs (AMD EPYC, Intel Xeon).", "r²SCAN, HSE06, dielectric-dependent hybrid and spin–orbit levels of a strained layer in the DFT code, 2 runs (20 atoms): 203 to 368 s each on 16 vCPUs (Intel Xeon).", "r²SCAN relaxation of the superlattice (120 atoms): 542 s on 16 vCPUs (Intel Xeon)."]}